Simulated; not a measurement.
{"formula": "Cs2GeS4", "space_group": "C2/m", "property": "electric field gradients and quadrupole couplings", "method": {"name": "r²SCAN+rVV10", "program": "dft", "known_error": "In our tests on 74 crystals, 83 quadrupole couplings of various elements lay typically 10% from the measured ones, and within 25% four times in five, though small ones can be far off."}, "notes": ["The gradients are for atoms at rest. Vzz is the tensor's principal value of largest size. A coupling is the size of eQVzz/h, for the isotope's tabulated quadrupole moment Q (Stone, IAEA, INDC(NDS)-0833, 2021). A site's number counts its element's sites in the structure's order.", "The remaining notes are on the crystal's structure and ground state.", "The gap in r²SCAN+rVV10 is typically 20 to 30% too narrow, by our tests."], "caution": "Some of these results are doubtful; see the notes after them.", "structure": {"cell": {"a": 14.688, "b": 7.335, "c": 9.768, "beta": 122.42}, "sites": [["Cs", "4i", 0.0841, 0, 0.3493], ["Cs", "4i", 0.336, 0, 0.2122], ["Ge", "4i", 0.3427, 0, 0.7968], ["S", "4i", 0.1858, 0, 0.765], ["S", "4i", 0.3744, 0, 0.6067], ["S", "8j", 0.0795, 0.2559, 0.0306]], "relaxed_in": "r²SCAN+rVV10", "starting_structure": "a measured one from the Crystallography Open Database"}, "values": {"sites": {"Cs1": {"Vzz_1e21_V_per_m2": 3.31, "asymmetry": 0.62, "isotope": "133Cs", "quadrupole_coupling_size_MHz": 0.274, "highest_NQR_line_MHz": 0.056}, "Cs2": {"Vzz_1e21_V_per_m2": -1.82, "asymmetry": 0.87, "isotope": "133Cs", "quadrupole_coupling_size_MHz": 0.151, "highest_NQR_line_MHz": 0.03}, "Ge": {"Vzz_1e21_V_per_m2": -10.7, "asymmetry": 0.35, "isotope": "73Ge", "quadrupole_coupling_size_MHz": 50.9, "highest_NQR_line_MHz": 8.41}, "S1": {"Vzz_1e21_V_per_m2": 16.0, "asymmetry": 0.11, "Vzz_axis": "towards a neighbouring Ge", "isotope": "33S", "quadrupole_coupling_size_MHz": 26.8, "highest_NQR_line_MHz": 13.4}, "S2": {"Vzz_1e21_V_per_m2": 17.4, "asymmetry": 0.03, "Vzz_axis": "towards a neighbouring Ge", "isotope": "33S", "quadrupole_coupling_size_MHz": 29.2, "highest_NQR_line_MHz": 14.6}, "S3": {"Vzz_1e21_V_per_m2": 23.3, "asymmetry": 0.86, "Vzz_axis": "towards a neighbouring S", "isotope": "33S", "quadrupole_coupling_size_MHz": 39.2, "highest_NQR_line_MHz": 21.9}}}, "ground_state": {"method": "r²SCAN+rVV10", "program": "dft", "energy_above_hull_meV_per_atom": 0, "magnetic_order": "none"}, "notes_on_the_results": {"notes": ["By Löwdin's projections, S1's p orbital along the axis of Vzz holds 1.27 electrons, and the two across it 1.70 each on average; S2's p orbital along the axis of Vzz holds 1.25 electrons, and the two across it 1.71 each on average; S3's p orbital along the axis of Vzz holds 1.04 electrons, and the two across it 1.64 each on average. These counts move charge from anions to cations, so they compare only between sites with like neighbours, and to about 0.03 electron. In our tests such counts followed large changes of a gradient, but not always those of about 10%.", "Where the asymmetry is near 1, Vzz's sign and axis say little.", "The remaining notes are on the crystal's structure and ground state.", "Learned potentials relaxed some other structures of this formula and put them higher, and DFT didn't calculate them, so one may still be lower."]}, "run_times": {"this_property": ["r²SCAN+rVV10 single point with electric field gradients (14 atoms, 96 k-points): 12 s on 16 vCPUs (AMD EPYC).", "r²SCAN+rVV10 single point (14 atoms, 96 k-points): 14 s on 16 vCPUs (AMD EPYC).", "Together these used 6.9 vCPU-minutes."]}}